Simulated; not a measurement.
{"formula": "SrRuO4", "space_group": "I4_1/amd", "property": "electronic permittivity and Born charges", "method": {"name": "HSE06 perturbation theory, with the ions held, on the structure from r²SCAN, in its magnetic order", "program": "dft", "known_error": "In our tests of HSE06 on 15 magnetic insulators, beside four in which it gave no value or didn't finish, the electronic permittivity was typically 6% from the measured one, and no crystal's mean error was much over 10%, except in two compounds of Eu, whose values were 20 and 51% too high, but no tested crystal had a moment on a 4d or 5d metal."}, "notes": ["The indices and the reflectance, at normal incidence, hold well below the gap and above the vibrations, and the polarisability is by Clausius and Mossotti's relation. A single permittivity is a mean over directions, and the single index and the reflectance follow from the mean electronic permittivity. The principal indices are listed lowest first, and the birefringence is their spread.", "Tensors have x along a and y in the plane of a and b, and a Born tensor is that of the atom at its site's listed position, with a row for each direction of the field.", "The structure's stability wasn't tested in HSE06.", "The remaining notes are on the crystal's structure and ground state.", "r²SCAN can choose the wrong magnetic order, or give one to a crystal that really has none."], "caution": "Some of these results are doubtful; see the notes after them.", "values": {"electronic_permittivity": 3.27, "refractive_index": 1.81, "principal_refractive_indices": [1.765, 1.765, 1.893], "birefringence": 0.128, "reflectance_below_the_gap": 0.083, "electronic_polarisability_Å3_per_formula_unit": 10.2, "electronic_permittivity_tensor": [[3.11, 0, 0], [0, 3.11, 0], [0, 0, 3.58]], "born_charges_e": [{"site": "Sr", "mean": 2.96, "tensor": [[2.71, 0, 0], [0, 2.71, 0], [0, 0, 3.47]]}, {"site": "Ru", "mean": 3.54, "tensor": [[3.25, 0, 0], [0, 3.25, 0], [0, 0, 4.1]]}, {"site": "O", "mean": -1.62, "tensor": [[-0.74, 0, 0], [0, -2.24, -0.98], [0, -0.92, -1.89]]}]}, "structure": {"origin_choice": 2, "cell": {"a": 7.677, "c": 6.76}, "sites": [["Sr", "4a", 0, 0.75, 0.125], ["Ru", "4b", 0, 0.25, 0.375], ["O", "16h", 0, 0.0707, 0.2106]], "relaxed_in": "r²SCAN", "starting_structure": "a calculated one from the Alexandria database"}, "ground_state": {"method": "r²SCAN", "program": "dft", "energy_above_hull_meV_per_atom": 28, "magnetic_order": "antiferromagnetic"}, "notes_on_the_results": {"notes": ["Where the gap without exact exchange is narrow or closed, as it is here, HSE06's electronic permittivity can be far off.", "The remaining notes are on the crystal's structure and ground state.", "The crystal lies 28 meV per atom above another structure of this formula, one from our own calculations in space group I4_1/a.", "Without a U, the gap in r²SCAN of a compound with moments on an open d shell can be several times too narrow.", "The ground state leaves out spin–orbit coupling, which is strong on Ru, and can change or remove the moments, and with them the order and any gap."]}, "run_times": {"this_property": ["HSE06 single point (12 atoms, 45 k-points, spin-polarised): 42 s on 16 vCPUs (AMD EPYC).", "HSE06 DFPT permittivity and Born charges with their ground state (12 atoms, 45 k-points, spin-polarised): 11 min on 32 vCPUs (AMD EPYC).", "Together these used 6.3 vCPU-hours."]}}